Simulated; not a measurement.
{"formula": "LaRhHg", "space_group": "Cmcm", "property": "plasma frequency and Fermi velocity", "method": {"name": "r²SCAN", "program": "The DFT code and BoltzTraP2 26.3.1", "known_error": "In our tests on 28 metals, its plasma frequencies missed the measured ones by 13% in the median and were mostly too high, most of all in the magnets Fe and FeSn, at 1.7 and 2.6 times the measured."}, "notes": ["BoltzTraP2 interpolated the bands from 709 irreducible k-points. The sums over the Fermi surface are at 300 K, without spin–orbit coupling. The plasma frequency is Drude's, unscreened. All electrons are taken to have one mean free path λ, which isn't calculated. Correlations that make electrons heavier are left out."], "caution": "The crystal's structure or ground state is in some doubt; see the notes after the results.", "structure": {"cell": {"a": 3.958, "b": 17.793, "c": 4.012}, "sites": [["La", "4c", 0, 0.0964, 0.25], ["Rh", "4c", 0, 0.4457, 0.25], ["Hg", "4c", 0, 0.29, 0.25]], "relaxed_in": "r²SCAN", "starting_structure": "a calculated one from the Alexandria database"}, "values": {"plasma_frequency_eV": 3.5, "rms_fermi_velocity_1e5_m_per_s": 4.64, "resistivity_times_mean_free_path_1e-16_ohm_m2": 19.8, "lowest_plasma_frequency_eV": 3.16, "highest_plasma_frequency_eV": 3.85, "resistivity_times_mean_free_path_along_best_axis_1e-16_ohm_m2": 17.1, "resistivity_times_mean_free_path_along_worst_axis_1e-16_ohm_m2": 23.1}, "ground_state": {"method": "r²SCAN", "program": "dft", "energy_above_hull_meV_per_atom": 0, "magnetic_order": "none"}, "notes_on_the_results": {"notes": ["The plasma frequency is 3.85 eV along c, 3.47 along a and 3.16 along b, with a root mean square of 3.50. On their own k-mesh, these sums have 0.51 states per eV and atom at the Fermi level.", "The resistivity times λ is 17.1 × 10⁻¹⁶ Ω m² along c, 20.1 along a and 23.1 along b, with a harmonic mean of 19.8.", "The remaining notes are on the crystal's structure and ground state.", "Learned potentials relaxed some other structures of this formula and put them higher, and DFT didn't calculate them, so one may still be lower."]}, "run_times": {"this_property": ["r²SCAN single point with band energies (6 atoms, 360 k-points, bands at 108 k-points): 28 s on 4 vCPUs (Intel Xeon).", "r²SCAN single point with band energies, 4 runs (6 atoms, 360 k-points): from 9 s (bands at 258 k-points) to 17 s (bands at 320 k-points) on 16 vCPUs (Intel Xeon), summing to 59 s.", "BoltzTraP2, band interpolation and Boltzmann transport, 3 runs (6 atoms): from 5 s (3 bands, 108 irreducible k-points) to 6 s (4 bands, 258 irreducible k-points) on 4 vCPUs (AMD EPYC), summing to 16 s.", "Together these used 19 vCPU-minutes."]}}